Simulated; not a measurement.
{"formula": "Cs2SO4", "space_group": "Pnma", "property": "the electronic and static permittivities, Born charges and optical vibrations at Γ", "method": {"name": "the dielectric response, starting from the crystal as relaxed in HSE06", "program": "our DFT code", "run_in": "HSE06", "as_run": ["Our DFT code calculated the response to a field and the vibrations at Γ by perturbation theory in HSE06, for the relaxed crystal. The force constants come from a coarser k-mesh than usual, and are corrected by the change that r²SCAN shows between the two."], "by_quantity": ["birefringence: HSE06, of the electrons alone, at long wavelengths; in size", "refractive index: HSE06, of the electrons alone, at long wavelengths"], "in_general": "Perturbation theory gives the electronic permittivity and, except in most magnets, the Born charges. Where it can't take the ground state's functional, another stands in. Harmonic vibrations give the ions' part. Against measurements, r²SCAN's electronic permittivity was typically 5% off (HSE06's 2%), at worst 31% high or 66% low, and the top frequency 3%. Across 120 crystals, r²SCAN's static permittivity was typically 4% off below 20, and 21% above. Our DFT code gives the electrons' response and force constants. A repeat uses VASP. Our own scripts take slopes where runs give only forces or Berry phases, impose symmetry and sum rules, find the modes, and apply Gonze and Lee's formulas."}, "notes": ["Our DFT code calculated the response to a field and the vibrations at Γ by perturbation theory in HSE06, for the relaxed crystal. The force constants come from a coarser k-mesh than usual, and are corrected by the change that r²SCAN shows between the two."], "values": {"electronic_permittivity": 2.36, "static_permittivity": 7.8, "refractive_index": 1.537, "birefringence": 0.006, "lowest_optical_vibration_at_Γ_in_cm⁻¹": 33, "highest_vibration_at_Γ_without_the_longitudinal_shift_in_cm⁻¹": 1163, "highest_vibration_at_Γ_with_the_longitudinal_shift_in_cm⁻¹": 1180}, "structure": {"cell": {"a": 8.38, "b": 6.298, "c": 11.088}, "sites": [["Cs", "4c", 0.0084, 0.25, 0.1974], ["Cs", "4c", 0.3279, 0.25, 0.9103], ["S", "4c", 0.2615, 0.25, 0.5831], ["O", "4c", 0.2045, 0.25, 0.4564], ["O", "4c", 0.4374, 0.25, 0.5865], ["O", "8d", 0.1998, 0.0579, 0.6447]], "relaxed_in": "HSE06", "starting_structure": "a measured one from the Crystallography Open Database"}, "notes_on_the_results": {"notes": ["Electronic permittivity ε∞, with the ions held: 2.35 along a, 2.37 along b and 2.37 along c, with a mean of 2.36. Well below the gap and above the vibrations, the mean gives a refractive index of 1.537, and the birefringence is 0.006.", "Born charges in e, as means over directions: Cs1 +1.38, Cs2 +1.34, S +3.31, O1 −1.52 (principal values −2.26, −1.18 and −1.13), O2 −1.46 (principal values −2.21, −1.10 and −1.06), O3 −1.52 (principal values −2.32, −1.14 and −1.11).", "Static permittivity, with the ions free and the cell held: 7.68 along a, 8.27 along b and 7.60 along c, with a mean of 7.85. Of the 5.48 that the ions add to the mean, 1.27 comes from the vibration at 90 cm⁻¹ (kinetic energy 51% O, 28% Cs and 20% S), 1.05 from that at 84 cm⁻¹ (64% O, 21% Cs and 15% S) and 0.70 from that at 74 cm⁻¹ (61% O and 31% Cs). The lowest vibration that adds 0.1 or more is at 50 cm⁻¹ (97% Cs), and adds 0.19. The polar vibrations' mean frequency, weighted by what each adds and taken over inverse squares, is 83 cm⁻¹.", "Optical vibrations at Γ, without the longitudinal shift, run from 33 to 1163 cm⁻¹, and number 81. The lowest one's kinetic energy is 77% Cs and 19% O, and the highest one's 54% O and 46% S. With the field that a long polar wave brings, the highest frequency in any direction is 1180 cm⁻¹."]}, "run_times": {"this_calculation": ["Our DFT code, HSE06 DFPT Γ-point phonons with their ground state (28 atoms, 8 k-points): 7.0 min on 32 vCPUs (AMD EPYC).", "Our DFT code, r²SCAN DFPT Γ-point phonons with their ground state, 2 runs (28 atoms): 69 s (8 k-points) and 70 s (16 k-points) on 16 vCPUs.", "Our DFT code, HSE06 single point (28 atoms, 8 k-points): 29 s on 16 vCPUs (Intel Xeon).", "Our DFT code, HSE06 DFPT permittivity and Born charges with their ground state (28 atoms, 8 k-points): 7.0 min on 32 vCPUs (Intel Xeon).", "Together these used 8.2 vCPU-hours."]}}